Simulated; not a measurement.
{"formula": "SrAuZn2Sn", "space_group": "Imm2", "property": "orbital make-up of the electronic states", "method": {"name": "r²SCAN, with Löwdin's projections of the states", "program": "our DFT code", "known_error": "In our tests on 61 crystals, our DFT code and VASP agreed within 0.05 eV on a centre and 1 point on a share nine times in ten, but another choice of orbitals often changes a share by 10 to 60% of itself, and typically moves a centre by 0.1 eV, or by 0.3 for an early metal's d and 0.7 for a metal's p."}, "notes": ["Our DFT code projects the states on free atoms' orbitals, made orthogonal by Löwdin's method, and our own script averages over energy, so counts and shares are approximate.", "A shell's centre is the mean energy of the middle 80% of its filled states, over all its element's atoms, and its marks are the means around their 10% and 90% points. Its count includes its share of the bonds, so a formally empty shell has one too.", "In our tests against measurement (in arXiv:1505.05245 and arXiv:2007.11150), r²SCAN put the d states of Zn and Cd 1.6 to 3.2 eV too high.", "Energies are from the Fermi level, and states are counted down to −12 eV, or −17 for Zn 3d, Sn 5s and Sn 5p. A shell may have gaps between its marks, so its centre is a mean and needn't be a level. Weight in a distant band can pull a mark far out, and the centre too.", "Densities of states are of both spins, and are converged to about 5%, except beside narrow peaks and in dips. Those at the Fermi level are averaged over about 0.1 eV, so beside a steep edge they take in its tail.", "The rest of the states lies in shells that aren't named, such as most elements' outer s, or in no orbital, as between the atoms. Most metals' empty p shells aren't projected on, so their neighbours' counts and shares take in part of that weight.", "The empty d shell of Sr is projected on for the shares, and not for the counts.", "The d shell of Sr is wide enough to take in part of the neighbours' states, so its weight at the Fermi level can be too high.", "These states are calculated without spin–orbit coupling, which would split Au 5d and Sn 5p.", "The remaining notes are on the crystal's structure and ground state.", "r²SCAN puts grey tin, the reference for Sn, about 0.1 eV per atom too far below white tin, the metal (against the real difference in Mehl et al., arXiv:2010.07168). So a metal's formation energy can be about 0.1 eV too high for each Sn atom, as our fit to measured intermetallics also finds, with a wide scatter. That changes its energy above the hull only where elemental Sn is a competing phase."], "structure": {"cell": {"a": 4.356, "b": 4.434, "c": 11.575}, "sites": [["Sr", "2a", 0, 0, 0], ["Au", "2a", 0, 0, 0.3932], ["Zn", "2a", 0, 0, 0.614], ["Zn", "2b", 0, 0.5, 0.7468], ["Sn", "2b", 0, 0.5, 0.2496]], "relaxed_in": "r²SCAN", "starting_structure": "a calculated one from the Alexandria database"}, "values": {"filled_shells": {"Au 5d": {"electrons_per_atom": 9.7, "centre_eV": -4.87, "lower_mark_eV": -5.9, "upper_mark_eV": -3.8}, "Zn 3d": {"electrons_per_atom": 10.0, "centre_eV": -7.47, "lower_mark_eV": -7.7, "upper_mark_eV": -7.1}, "Sn 5s": {"electrons_per_atom": 1.7, "centre_eV": -7.47, "lower_mark_eV": -9.6, "upper_mark_eV": -2.6}, "Sn 5p": {"electrons_per_atom": 3.7, "centre_eV": -2.89, "lower_mark_eV": -6.6, "upper_mark_eV": -0.5}}, "states_at_the_fermi_level_per_eV_per_atom": 0.41, "mean_states_per_eV_per_atom_in_ranges_from_the_fermi_level": {"−1.5 to 0 eV": 0.39, "−0.3 to 0 eV": 0.45, "0 to 0.3 eV": 0.39, "0 to 1.5 eV": 0.31}, "shares_at_the_fermi_level_percent": {"Sr 4d": 30, "Sn 5p": 26, "Au 5d": 4, "Sn 5s": 2, "Zn 3d": 1, "the rest": 38}, "states_at_the_fermi_level_per_eV_per_atom_of_its_element": {"Sr 4d": 0.62, "Au 5d": 0.077, "Zn 3d": 0.009, "Sn 5s": 0.041, "Sn 5p": 0.53}}, "ground_state": {"method": "r²SCAN", "program": "our DFT code", "energy_above_hull_meV_per_atom": 59, "magnetic_order": "none"}, "notes_on_the_results": {"notes": ["Within 1.5 eV of the Fermi level the density of states, per eV and atom and averaged over about 0.1 eV, is highest (0.50) at −0.30 eV. It stays above half of that from −2.53 to +1.13 eV, which reaches beyond those 1.5 eV. Within 1.5 eV of the Fermi level it is lowest (0.21) at +1.30 eV."]}, "run_times": {"this_property": ["Our DFT code, r²SCAN single point with density of states, 2 runs (5 atoms, 9×9×9 k-mesh, 16×16×16 k-mesh for the density of states): 48 to 54 s each on 16 vCPUs (Intel Xeon).", "Of these, the runs added for the analysis of the shells (methods run: r²SCAN) used 13 vCPU-minutes.", "Of these, the runs added for the analysis of the Fermi level (methods run: r²SCAN) used 14 vCPU-minutes.", "A calculation may also rest on runs that weren't added for it."]}}